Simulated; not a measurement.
{"formula": "In2S3", "space_group": "R-3c", "property": "point defect", "of": {"defect": "Zn on In's site"}, "method": {"name": "r²SCAN supercell at one k-point, searched from several starting structures in PBEsol, corrected for its size, and set against HSE06's band edges", "program": "VASP 6.6.1, with our DFT code for the band edges and the permittivity, and pydefect 0.10.1 for the correction", "known_error": "Twenty-four acceptors' levels were 0.26 eV from measured ones on average, and mostly too deep; formation energies were 0.5 eV off for Schottky and Frenkel pairs, nearly all in halides, and a like calculation of neutral oxygen vacancies was 0.8 eV off."}, "notes": ["Charges from +3 to −1 were calculated, in a supercell of 50 atoms whose images lie 9.6 Å apart. There, at one mean-value k-point, away from Γ, VASP relaxed 17 defect structures with PBEsol, and then, with r²SCAN, the best at each charge that the defect held. A relaxation stops, often at its first step in the second functional, once it is predicted to gain under 4 meV more in the first or 8 meV in the second, and that gain is counted. One that runs out of steps may have up to 50 meV left. The size correction (after Kumagai and Oba) uses a static permittivity of 17 to 22 by axis.", "This Zn has no valence electron left to give once the defect's charge is −1, so at +3 the further holes are on the host's atoms, some of which may have formed a new bond. Only the nearest neighbours are listed, so longer bonds may be left out.", "The remaining notes are on the crystal's structure and ground state.", "The measured crystal that matches it was made under high pressure, and may be only metastable at normal pressure.", "A real form can lie above another if it is made at high pressure or temperature. DFT can also misrank two forms, as r²SCAN puts rutile above anatase, and hcp Co above bcc."], "caution": "Some of these results are doubtful; see the notes after them.", "structure": {"cell": {"a": 6.6, "c": 17.729}, "sites": [["In", "12c", 0, 0, 0.1456], ["S", "18e", 0.2996, 0, 0.25]], "relaxed_in": "r²SCAN", "starting_structure": "a measured one from the Crystallography Open Database"}, "values": {"host_band_gap_eV": 1.39, "stable_charges": [3, -1], "transition_levels": [{"charges": "+3/-1", "above_valence_band_eV": 0.67, "below_conduction_band_eV": 0.72}], "formation_energy_with_fermi_level_at_valence_band_top_eV": {"+3": -0.41, "+2": 0.64, "+1": 1.52, "-1": 2.29}, "formation_energy_with_fermi_level_in_mid_gap_eV": 1.59, "growth_for_these_energies": {"favours_the_defect": "most", "chemical_potentials_from_elements_at_0_K_eV": {"Zn": -2.07, "In": -1.86}, "in_equilibrium_with": ["elemental S", "solid ZnIn₂S₄ from the Materials Project"]}}, "ground_state": {"method": "r²SCAN", "program": "our DFT code", "energy_above_hull_meV_per_atom": 21, "magnetic_order": "none"}, "notes_on_the_results": {"notes": ["Aligned by the mean electrostatic potential, HSE06's valence-band top lies 0.36 eV below r²SCAN's, and its conduction-band bottom 0.02 eV above r²SCAN's, whose gap is 1.01 eV with the supercell's settings. Unless it is said below, a deep level stays put while those edges move, so its depth changes by that edge's shift.", "The level (+3/−1) takes more than one electron at once (negative U), and there the charge +2 lies 0.37 eV higher, +1 lies 0.58 eV higher and 0 lies 0.23 eV higher with its hole self-trapped (and its self-interaction taken out).", "At a charge of −1, it has 6 S at 2.42 to 2.79 Å, where In had 6 S at 2.57 to 2.71 Å. At a charge of +3, it has 4 S at 2.25 to 2.45 Å, where In had 6 S at 2.57 to 2.71 Å (of which 2 S are now 2.91 to 3.24 Å away), and lies 0.9 Å off the site, and one S atom has moved 2.0 Å off its site.", "At a charge of +1 it or the atoms near it can rearrange, but the best such structure that was found misses being stable by 0.58 eV where it comes nearest: it has 4 S at 2.32 to 2.35 Å, where In had 6 S at 2.57 to 2.71 Å (of which 2 S are now 3.05 to 3.26 Å away), and lies 0.6 Å off the site, and one S atom has moved 2.3 Å off its site.", "The following capture's numbers are only for information, and aren't settled, since one of its two states is never stable. At a charge of 0 the defect can capture an electron from the conduction-band bottom, which frees 0.95 eV. The atoms then move, by 5.5 amu^½ Å in mass-weighted distance, and give 0.89 eV to phonons, so the emission peaks at 0.06 eV. Of that relaxation, 0.14 eV is the correction for the cell's size, mostly for the ions' polarisation beyond it. The motion and its forces are only those within the cell. By the forces that set off that motion, the phonons' mean energy is 20 meV, and so the Huang–Rhys factor is 44. That makes the band 0.32 eV wide at half its height in the cold, and 0.52 eV at 300 K. The two states' parabolas cross 0.00 eV up, which is the classical barrier to capture without light. Any error in HSE06's gap passes into these energies. This capture is at the level (0/−1), 0.44 eV above the valence-band top and 0.95 eV below the conduction-band bottom. That isn't among the levels above, since the state at a charge of 0 misses being stable by 0.23 eV where it comes nearest. In that state the hole traps itself. It is shared by two S, which close from 3.66 to 3.13 Å and hold 44% and 34% of its orbital.", "With the Fermi level at the valence-band top, the formation energy is 1.85 eV at a charge of 0. By these runs that charge is never stable.", "With the Fermi level less than 0.14 eV above the valence-band top its energy is below zero, so it would form until it had pushed the Fermi level back.", "The remaining notes are on the crystal's structure and ground state.", "The crystal lies 21 meV per atom above another structure of this formula, a measured one (COD 4000813) in space group I4_1/amd.", "At its size, the gap in r²SCAN is typically 20 to 40% too narrow, by our tests, and can be under half the real one."]}, "run_times": {"this_property": ["Our DFT code, r²SCAN single point (10 atoms, 50 k-points): 3 s on 4 vCPUs (AMD EPYC 9R45).", "Our DFT code, HSE06 single point with band energies (10 atoms, 4×4×4 k-mesh, bands at 2 k-points): 26 s on 16 vCPUs (AMD EPYC).", "Our DFT code, r²SCAN single point with band energies (10 atoms, 108 k-points, bands at 4 k-points): 4 s on 4 vCPUs (AMD EPYC 9R45).", "Our DFT code, r²SCAN DFPT Γ-point phonons, permittivity and Born charges with their ground state (10 atoms, 100 k-points, 8×8×8 k-mesh for the density and further k-points of its own for the field's response): 2.5 min on 4 vCPUs (Intel Xeon 6975P-C).", "pydefect, finite-size charge corrections, 22 runs: 2 to 3 s each on 4 vCPUs, summing to 49 s.", "Its runs, timed or not, include those on the perfect crystal, and any on an element, but not those behind its hull of competing phases."]}}